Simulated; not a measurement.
{"formula": "Sr2Cu3Ga5", "space_group": "P-4m2", "property": "electric field gradients and quadrupole couplings", "method": {"name": "r²SCAN", "program": "dft", "known_error": "In our tests on 74 crystals, 83 quadrupole couplings of various elements lay typically 10% from the measured ones, and within 25% four times in five, though small ones can be far off."}, "notes": ["The gradients are for atoms at rest. Vzz is the tensor's principal value of largest size. A coupling is the size of eQVzz/h, for the isotope's tabulated quadrupole moment Q (Stone, IAEA, INDC(NDS)-0833, 2021). A site's number counts its element's sites in the structure's order."], "caution": "Some of these results are doubtful; see the notes after them.", "structure": {"cell": {"a": 4.355, "c": 10.206}, "sites": [["Sr", "2g", 0, 0.5, 0.2405], ["Cu", "1a", 0, 0, 0], ["Cu", "2g", 0, 0.5, 0.8899], ["Ga", "1b", 0.5, 0.5, 0], ["Ga", "1c", 0.5, 0.5, 0.5], ["Ga", "1d", 0, 0, 0.5], ["Ga", "2g", 0, 0.5, 0.65]], "relaxed_in": "r²SCAN", "starting_structure": "a calculated one from the Alexandria database"}, "values": {"sites": {"Sr": {"Vzz_1e21_V_per_m2": -1.78, "asymmetry": 0.2, "isotope": "87Sr", "quadrupole_coupling_size_MHz": 13.1, "highest_NQR_line_MHz": 2.18}, "Cu1": {"Vzz_1e21_V_per_m2": 4.62, "asymmetry": 0.0, "Vzz_axis": "along c", "isotope": "63Cu", "quadrupole_coupling_size_MHz": 24.6, "highest_NQR_line_MHz": 12.3}, "Cu2": {"Vzz_1e21_V_per_m2": 1.27, "asymmetry": 0.73, "Vzz_axis": "at right angles to c", "isotope": "63Cu", "quadrupole_coupling_size_MHz": 6.75, "highest_NQR_line_MHz": 3.67}, "Ga1": {"Vzz_1e21_V_per_m2": 1.77, "asymmetry": 0.0, "isotope": "69Ga", "quadrupole_coupling_size_MHz": 7.32, "highest_NQR_line_MHz": 3.66}, "Ga2": {"Vzz_1e21_V_per_m2": -6.11, "asymmetry": 0.0, "isotope": "69Ga", "quadrupole_coupling_size_MHz": 25.3, "highest_NQR_line_MHz": 12.6}, "Ga3": {"Vzz_1e21_V_per_m2": -5.9, "asymmetry": 0.0, "isotope": "69Ga", "quadrupole_coupling_size_MHz": 24.4, "highest_NQR_line_MHz": 12.2}, "Ga4": {"Vzz_1e21_V_per_m2": -2.5, "asymmetry": 0.07, "isotope": "69Ga", "quadrupole_coupling_size_MHz": 10.4, "highest_NQR_line_MHz": 5.18}}}, "ground_state": {"method": "r²SCAN", "program": "dft", "energy_above_hull_meV_per_atom": 77, "magnetic_order": "none"}, "notes_on_the_results": {"notes": ["By Löwdin's projections, Cu1's d orbitals hold 9.78 electrons, and dxy + dx²−y² − (dxz + dyz)/2 − dz² is −0.02, with z along the axis of Vzz; Cu2's d orbitals hold 9.73 electrons, and dxy + dx²−y² − (dxz + dyz)/2 − dz² is −0.05, with z along the axis of Vzz. These counts move charge from anions to cations, so they compare only between sites with like neighbours, and to about 0.03 electron. A positive imbalance makes Vzz more positive, but uneven p orbitals, which aren't counted, often outweigh it.", "At Sr, Ga1, Ga2, Ga3 and Ga4, a coarser mesh of k-points may change the gradient by up to a quarter, or by 0.04 × 10²¹ V/m² where it is small.", "The remaining notes are on the crystal's structure and ground state.", "Another structure of this formula, one from Alexandria in space group Ibam, lies 39 meV per atom below the crystal."]}, "run_times": {"this_property": ["r²SCAN single point with electric field gradients (10 atoms, 2,028 k-points): 34 s on 16 vCPUs (Intel Xeon).", "r²SCAN single point with electric field gradients (10 atoms, 968 k-points): 87 s on 4 vCPUs (Intel Xeon).", "r²SCAN single point (10 atoms, 486 k-points): 65 s on 4 vCPUs (Intel Xeon).", "Together these used 19 vCPU-minutes."]}}